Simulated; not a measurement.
{"formula": "Ba2HfO4", "space_group": "I4/mmm", "property": "point defect", "of": {"defect": "Mn on Hf's site"}, "method": {"name": "r²SCAN supercell at one k-point, searched from several starting structures in PBEsol, relaxed in VASP, given its energies by single points in our DFT code, corrected for its size, and set against HSE06's band edges", "program": "VASP 6.6.1 for the supercells' structures, with our DFT code for their energies, our DFT code for the band edges and the permittivity, and pydefect 0.10.1 for the correction", "known_error": "Twenty-nine levels of Ti to Cu, nearly all in tetrahedral semiconductors, were 0.2 eV from measured ones on average, but both in gaps of over 3.5 eV were 0.8 too high; formation energies were 0.5 eV off for Schottky and Frenkel pairs, nearly all in halides, and a like calculation of neutral oxygen vacancies was 0.8 eV off. All those tests but the oxygen vacancies' had VASP's energies for the supercells, and not our DFT code's. The cells weren't relaxed again in our DFT code, which would usually change the energies only slightly. A capture's relaxation and emission peak are more sensitive to that."}, "notes": ["Charges from +3 to −3 were calculated, in a supercell of 63 atoms whose images lie 11.1 Å apart. There, at one mean-value k-point, away from Γ, VASP relaxed 37 defect structures with PBEsol, and then, with r²SCAN, the best at each charge that the defect held. A relaxation stops, often at its first step in the second functional, once it is predicted to gain under 4 meV more in the first or 8 meV in the second, and that gain is counted. One that runs out of steps may have up to 50 meV left. The size correction (after Kumagai and Oba) uses a static permittivity of 19 to 34 by axis.", "The remaining notes are on the crystal's structure and ground state.", "The gap in r²SCAN is typically 20 to 30% too narrow, by our tests."], "caution": "Some of these results are doubtful; see the notes after them.", "structure": {"cell": {"a": 4.166, "c": 13.482}, "sites": [["Ba", "4e", 0, 0, 0.3524], ["Hf", "2a", 0, 0, 0], ["O", "4c", 0, 0.5, 0], ["O", "4e", 0, 0, 0.1561]], "relaxed_in": "r²SCAN", "starting_structure": "a calculated one from the Materials Project"}, "values": {"host_band_gap_eV": 4.85, "stable_charges": [0, -1, -2], "further_charges_may_be_stable": true, "transition_levels": [{"charges": "0/-1", "above_valence_band_eV": 2.73, "below_conduction_band_eV": 2.12}, {"charges": "-1/-2", "above_valence_band_eV": 3.55, "below_conduction_band_eV": 1.31}], "formation_energy_with_fermi_level_at_valence_band_top_eV": {"0": 0.36, "-1": 3.1, "-2": 6.64}, "formation_energy_with_fermi_level_in_mid_gap_eV": 0.36, "growth_for_these_energies": {"favours_the_defect": "most", "chemical_potentials_from_elements_at_0_K_eV": {"Mn": -5.37, "Hf": -10.52}, "in_equilibrium_with": ["solid BaO from the Materials Project", "solid Ba₄Mn₃O₁₀ from the Materials Project"]}, "unpaired_electrons": {"0": 3, "-1": 4, "-2": 5}, "capture_of_a_carrier": {"charge_before": -1, "captures": "hole", "zero_phonon_line_eV": 2.73, "relaxation_energy_eV": null, "mean_phonon_energy_meV": null, "huang_rhys_factor": null, "classical_barrier_to_nonradiative_capture_eV": null, "emission_peak_if_radiative_eV": null, "emission_width_at_300_K_eV": null}}, "ground_state": {"method": "r²SCAN", "program": "our DFT code", "energy_above_hull_meV_per_atom": 0, "magnetic_order": "none"}, "notes_on_the_results": {"notes": ["Aligned by the mean electrostatic potential, HSE06's valence-band top lies 0.73 eV below r²SCAN's, and its conduction-band bottom 0.28 eV above r²SCAN's, whose gap is 3.84 eV with the supercell's settings. These values leave out spin–orbit coupling, which hardly changes the ground state's gap. Unless it is said below, a deep level stays put while those edges move, so its depth changes by that edge's shift.", "The formation energies and levels are from single points in our DFT code with r²SCAN, at the same k-point, on the structures that VASP relaxed: the perfect cell's and the defect's at charges of +3, +2, +1, 0, −1, −2 and −3. The elements' energies are our DFT code's too, as the chemical potentials are. The structures, the spins, the orbitals that decide which states count and the relaxation that follows a capture are VASP's. So are r²SCAN's own gap and band edges above, and the energy by which the perfect crystal traps a carrier, which therefore compares only roughly with the energies here.", "At a charge of +3, it has 6 O at 1.82 to 1.93 Å, where Hf had 6 O at 2.09 Å. At a charge of 0, with three unpaired electrons and 96% of the atoms' spin on one Mn, it has 6 O at 1.94 to 2.00 Å, where Hf had 6 O at 2.09 Å. At a charge of −1, with four unpaired electrons and 95% of the atoms' spin on one Mn, it has 6 O at 1.96 to 2.13 Å, where Hf had 6 O at 2.09 Å. At a charge of −2, with five unpaired electrons and 94% of the atoms' spin on one Mn, it has 6 O at 2.14 to 2.26 Å, where Hf had 6 O at 2.09 Å.", "At a charge of −1 the defect can capture a hole from the valence-band top, which frees 2.73 eV. The energy that the atoms then give to phonons is too sensitive to the small forces that were left on the initial structure, so it isn't given, and nor is what follows from it. Any error in HSE06's gap passes into these energies. Transitions within Mn's own d or f shells weren't calculated. The hole is taken from its band's edge, though by this method it first traps itself in this crystal, by 0.45 eV, which would lower the zero-phonon line by as much.", "Where Mn has a partly filled d or f shell, its levels are less sure, since r²SCAN misplaces such a shell. Not every starting structure settled in the search for a distortion that traps an electron at a charge of +3, so a lower state at a charge of +2 may have been missed.", "The charge +2 misses being stable by 0.62 eV. But its hole is taken to move with the valence-band top from r²SCAN to HSE06, which adds 1.46 eV, while those at +3 aren't, in much the same structure. So it may be stable, and its energy and levels aren't settled. Whether a charge more positive than 0 is stable isn't known, since that turns on an energy that this method can't give.", "These numbers aren't settled, and are only for information. With the Fermi level at the valence-band top, the formation energy came out at −0.34 eV at a charge of +3, 0.52 eV at +2 and 0.39 eV at +1. Counted from the valence-band top, the runs put the level (+3/0) at 0.24 eV.", "With the Fermi level at the valence-band top, the formation energy is 13.80 eV at a charge of −3. By these runs that charge is never stable, and in a larger cell the defect may not keep it.", "O₂ is taken as no richer than at 1000 K and 1 bar, and all else is at 0 K. With the Fermi level less than 1.76 eV below the conduction-band bottom its energy is below zero, so it would form until it had pushed the Fermi level back.", "Only the nearest neighbours are listed, so longer bonds may be left out. HSE06 often makes so wide a gap too narrow, by a few tenths of an eV or, in the widest, by over 2 eV, so levels may lie further from one edge or both than is given, and one just inside the true gap may be missed. The edges' error also passes into the formation energies of charged states, and of those with a shallow or localised carrier."]}, "run_times": {"this_property": ["Our DFT code, r²SCAN single point, 9 runs: from 5 s (7 atoms, 72 k-points) to 2.1 min (63 atoms, 1 k-point, spin-polarised, charged cell) on 4 vCPUs, summing to 11 min.", "Our DFT code, HSE06 single point with band energies (7 atoms, 75 k-points, bands at 6 k-points): 46 s on 16 vCPUs (AMD EPYC).", "Our DFT code, r²SCAN single point with band energies (7 atoms, 147 k-points, bands at 4 k-points): 6 s on 4 vCPUs (AMD EPYC).", "Our DFT code, r²SCAN DFPT Γ-point phonons, permittivity and Born charges with their ground state (7 atoms, 72 k-points, further k-points of its own for the field's response): 35 s on 4 vCPUs (AMD EPYC).", "pydefect, finite-size charge corrections, 44 runs: 2 to 4 s each on 4 vCPUs, summing to 2.0 min.", "Its runs, timed or not, include those on the perfect crystal, and any on an element, but not those behind its hull of competing phases."]}}